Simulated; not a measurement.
{"formula": "FeVO4", "space_group": "P2/c", "property": "relaxed structure and formation energy", "method": {"name": "r²SCAN+U (U = 2.5 eV on Fe and 1 eV on V)", "program": "dft", "known_error": "On oxides and halides with a U in our tests, it missed measured formation enthalpies by 0.03 eV per atom and volumes by 1% on average. Its competing phases and elements may have used one too. Put on one zero, their energies agreed within 0.13 meV per atom in nine of ten, but about one magnetic run in fifty ended in another state."}, "notes": ["A learned potential took the relaxation's first steps, and DFT finished it. No distortion of lower symmetry was looked for, except any that an order of spins or orbitals brings, so the crystal may be unstable against one.", "The hull is built from a list of measured and predicted phases of these elements, in the same method. Most of those were relaxed by a learned potential and then loosely by DFT, which in a few left the potential's cell as it was.", "The energies of the metals with a U, and of O₂, F₂ and Cl₂, each have a shift that is fitted to measured formation enthalpies.", "A label such as O1 counts that element's sites, in the structure's order.", "The formation energy is relative to Fe's fitted energy, V's fitted energy and O₂'s fitted energy.", "Its gap is called direct or indirect in the zone of the magnetic cell, which is twice as large as the crystal's primitive cell and folds its bands.", "In our tests on oxides, the gap in r²SCAN with a U missed measured ones by 0.5 eV on average, and was about as often too wide as too narrow.", "r²SCAN+U can choose the wrong magnetic order, or give one to a crystal that really has none."], "caution": "Some of these results are doubtful; see the notes after them.", "structure": {"cell": {"a": 4.504, "b": 5.512, "c": 4.796, "beta": 90.55}, "sites": [["Fe", "2e", 0, 0.1818, 0.25], ["V", "2f", 0.5, 0.6808, 0.25], ["O", "4g", 0.242, 0.124, 0.597], ["O", "4g", 0.28, 0.389, 0.0636]], "relaxed_in": "r²SCAN+U (U = 2.5 eV on Fe and 1 eV on V)", "before_relaxation": {"source": "a calculated one from the Open Quantum Materials Database", "space_group": "P2/c", "cell": {"a": 4.453, "b": 5.477, "c": 4.82, "beta": 90.53}, "sites": [["Fe", "2e", 0, 0.1711, 0.25], ["V", "2f", 0.5, 0.671, 0.25], ["O", "4g", 0.2421, 0.1217, 0.5951], ["O", "4g", 0.2753, 0.3899, 0.068]]}}, "values": {"formation_energy_eV_per_atom": -2.041, "energy_above_hull_meV_per_atom": 31, "band_gap_eV": 1.85, "gap_is_direct": false, "least_direct_gap_eV": 2.05, "density_g_per_cm3": 4.76, "volume_Å3_per_atom": 9.92, "magnetic_order": "antiferromagnetic", "kind_of_order_is_decided_in_this_method": true, "net_moment_μB_per_formula_unit": 0.0, "dimensions_of_bonding": 3, "is_polar": false, "nearest_neighbours_Å": {"V–O": 1.74, "Fe–O": 1.93}, "neighbours": {"Fe": "6 O (2 at 1.93, 2 at 2.01 and 2 at 2.14 Å) [FeO₆ octahedron, uneven bonds, angles 76 to 107°]", "V": "6 O (2 at 1.74, 2 at 1.85 and 2 at 2.09 Å) [VO₆ octahedron, uneven bonds, angles 75 to 104°]", "O1": "1 V at 1.74 Å and 2 Fe at 2.01 and 2.14 Å", "O2": "2 V at 1.85 and 2.09 Å and 1 Fe at 1.93 Å"}, "shortest_distances_of_other_pairs_Å": {"V–V": 3.12, "Fe–Fe": 3.13, "Fe–V": 3.36}, "lowest_mixture_of_other_formulas": [{"formula": "Fe2V4O13", "space_group": "P2_1/c", "share_of_atoms": 0.792, "formation_energy_eV_per_atom": -2.169, "structure_is_from": "the Materials Project"}, {"formula": "Fe2O3", "space_group": "R-3c", "share_of_atoms": 0.208, "formation_energy_eV_per_atom": -1.703, "structure_is_from": "the Materials Project"}], "energy_above_that_mixture_meV_per_atom": 31}, "measured": ["Measured on FeVO4 (phase I, P-1): band gap 2.1 eV.", "Measured on FeVO4 (P-1): density 3.68 g/cm³.", "Measured on FeVO4 (phase not stated): density 3.65 g/cm³ (crystalline phase).", "Measured on FeVO4 (P-1): formation enthalpy -277.72 kcal/mol (298 K).", "Measured on FeVO4 (P-1): optical gap 2.1 eV.", "Measured on VFeO4 (Cmcm): volume 11.86 Å³/atom (diffraction)."], "notes_on_the_results": {"notes": ["In a separate calculation of its elastic constants at 0 K, a strain lowered the structure's energy, so it came out mechanically unstable. These values are for it undistorted.", "Another structure of this formula, a measured one (COD 1525160) in space group P-1, lies 30 meV per atom below the crystal. That structure has a formation energy of −2.071 eV per atom and 13.0 Å³ per atom, and is listed with 36 atoms in its primitive cell. On its own mesh of k-points, that structure's gap is 2.6 eV in r²SCAN+U (a full calculation may find another magnetic order, and a gap that differs by about 1 eV).", "Occupations of the d shells' natural orbitals, out of 1 for each spin, with U = 2.5 eV on Fe and 1 eV on V: Fe, majority 0.99 × 3, 0.98 × 2 and minority 0.25, 0.24, 0.12, 0.09, 0.08; V, 0.37, 0.36, 0.29, 0.28, 0.26 in both spins."]}, "run_times": {"relaxation_and_ground_state": ["r²SCAN+U single point, 12 runs: from 6 s (12 atoms, 72 k-points, light settings) to 19 s (24 atoms, 45 k-points, spin-polarised, light settings) on 4 vCPUs (AMD EPYC), summing to 2.6 min.", "r²SCAN+U single point, 8 runs (spin-polarised): from 6 s (24 atoms, 36 k-points, light settings) to 18 s (24 atoms, 168 k-points) on 16 vCPUs (AMD EPYC), summing to 73 s.", "r²SCAN+U relaxation (12 atoms, 72 k-points, spin-polarised, 8 steps): 15 s on 16 vCPUs (AMD EPYC).", "r²SCAN+U single point with band energies, 2 runs (24 atoms, 168 k-points, spin-polarised): 24 s (bands at 40 k-points) and 35 s (bands at 96 k-points) on 16 vCPUs (AMD EPYC).", "Together these used 50 vCPU-minutes."]}}